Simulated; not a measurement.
{"formula": "Sr2BiInTe5", "space_group": "Cmc2_1", "property": "effective masses", "method": {"name": "r²SCAN+rVV10 without spin–orbit coupling or phonons, as the bare bands' conductivity masses, averaged over each edge's carriers at 300 K", "program": "The DFT code and BoltzTraP2 26.3.1", "known_error": "Without spin–orbit coupling, masses in compounds of Tl, Pb, Bi, Po or At can be far off, and in our tests on two lead chalcogenides were about four times the measured ones or more."}, "notes": ["A carrier's mass is the harmonic mean over directions.", "The distance to the next band is the least at one k-point, among the states within 0.1 eV of the edge.", "Spin–orbit coupling on its heavy atoms can change the masses markedly.", "Coordinates of k are in the reciprocal axes of the conventional cell.", "The remaining notes are on the crystal's structure and ground state.", "Without spin–orbit coupling, the gap in r²SCAN+rVV10 of a compound of Pb, Bi or Po can be far wider than the real one, as it is in PbTe and Bi₂Te₃.", "With spin–orbit coupling a gap in r²SCAN+rVV10 is usually too narrow, so it needn't be nearer the real one than the gap without."], "structure": {"cell": {"a": 4.483, "b": 19.969, "c": 13.857}, "sites": [["Sr", "4a", 0, 0.1118, 0], ["Sr", "4a", 0, 0.1276, 0.3664], ["Bi", "4a", 0, 0.2144, 0.6586], ["In", "4a", 0, 0.439, 0.2404], ["Te", "4a", 0, 0.0469, 0.6203], ["Te", "4a", 0, 0.2812, 0.0058], ["Te", "4a", 0, 0.3081, 0.3231], ["Te", "4a", 0, 0.3619, 0.6806], ["Te", "4a", 0, 0.495, 0.9138]], "relaxed_in": "r²SCAN+rVV10", "starting_structure": "a calculated one from the Alexandria database"}, "values": {"electron_mass_mₑ": 0.22, "electron_masses_by_direction_mₑ": {"along a": 0.14, "along c": 0.24, "along b": 0.53}, "electron_density_of_states_mass_mₑ": 0.24, "effective_density_of_conduction_states_at_300_K_per_cm3": 2.9e+18, "conduction_bottom_at": "Γ", "distance_to_the_next_conduction_band_eV": 0.45, "hole_mass_mₑ": 0.49, "hole_masses_by_direction_mₑ": {"along c": 0.33, "along a": 0.33, "along b": 45}, "hole_density_of_states_mass_mₑ": 1.9, "effective_density_of_valence_states_at_300_K_per_cm3": 6.5e+19, "valence_top_at": "near k = (0.22, 1, 0)", "distance_to_the_next_valence_band_eV": 0.15}, "ground_state": {"method": "r²SCAN+rVV10", "program": "dft", "energy_above_hull_meV_per_atom": 13, "magnetic_order": "none"}, "run_times": {"this_property": ["r²SCAN+rVV10 single point with band energies, 6 runs (18 atoms, 20 k-points): from 20 s (bands at 28 k-points) to 3.6 min (bands at 320 k-points) on 16 vCPUs, summing to 11 min.", "r²SCAN+rVV10 single point with band energies (18 atoms, 20 k-points, bands at 1 k-point): 21 s on 4 vCPUs (AMD EPYC).", "BoltzTraP2, band interpolation and Boltzmann transport (18 atoms, 6 bands, 691 irreducible k-points): 16 s on 4 vCPUs (AMD EPYC).", "Together these used 3.0 vCPU-hours."]}}